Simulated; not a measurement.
{"formula": "Zr2CuZn16", "space_group": "R3m", "property": "electric field gradients and quadrupole couplings", "method": {"name": "r²SCAN", "program": "dft", "known_error": "In our tests on 74 crystals, 83 quadrupole couplings of various elements lay typically 10% from the measured ones, and within 25% four times in five, though small ones can be far off."}, "notes": ["The gradients are for atoms at rest. Vzz is the tensor's principal value of largest size. A coupling is the size of eQVzz/h, for the isotope's tabulated quadrupole moment Q (Stone, IAEA, INDC(NDS)-0833, 2021). A site's number counts its element's sites in the structure's order."], "caution": "Some of these results are doubtful; see the notes after them.", "structure": {"cell": {"a": 8.667, "c": 12.739}, "sites": [["Zr", "3a", 0, 0, 0], ["Zr", "3a", 0, 0, 0.3335], ["Cu", "3a", 0, 0, 0.5658], ["Zn", "3a", 0, 0, 0.7661], ["Zn", "9b", 0.1625, 0.8375, 0.1499], ["Zn", "9b", 0.1638, 0.8362, 0.499], ["Zn", "9b", 0.1723, 0.8277, 0.8489], ["Zn", "18c", 0, 0.2978, 0.6655]], "relaxed_in": "r²SCAN", "starting_structure": "a calculated one from the Alexandria database"}, "values": {"sites": {"Zr1": {"Vzz_1e21_V_per_m2": 0.49, "asymmetry": 0.0, "isotope": "91Zr", "quadrupole_coupling_size_MHz": 2.09, "highest_NQR_line_MHz": 0.628}, "Zr2": {"Vzz_1e21_V_per_m2": null}, "Cu": {"Vzz_1e21_V_per_m2": -1.62, "asymmetry": 0.0, "Vzz_axis": "along c (towards a neighbouring Zn)", "isotope": "63Cu", "quadrupole_coupling_size_MHz": 8.6, "highest_NQR_line_MHz": 4.3}, "Zn1": {"Vzz_1e21_V_per_m2": -3.69, "asymmetry": 0.0, "isotope": "67Zn", "quadrupole_coupling_size_MHz": 10.9, "highest_NQR_line_MHz": 3.27}, "Zn2": {"Vzz_1e21_V_per_m2": 2.07, "asymmetry": 0.18, "isotope": "67Zn", "quadrupole_coupling_size_MHz": 6.1, "highest_NQR_line_MHz": 1.82}, "Zn3": {"Vzz_1e21_V_per_m2": -0.48, "asymmetry": 0.17, "isotope": "67Zn", "quadrupole_coupling_size_MHz": 1.43, "highest_NQR_line_MHz": 0.425}, "Zn4": {"Vzz_1e21_V_per_m2": 1.68, "asymmetry": 0.54, "isotope": "67Zn", "quadrupole_coupling_size_MHz": 4.95, "highest_NQR_line_MHz": 1.41}, "Zn5": {"Vzz_1e21_V_per_m2": -2.94, "asymmetry": 0.56, "isotope": "67Zn", "quadrupole_coupling_size_MHz": 8.69, "highest_NQR_line_MHz": 2.47}}}, "ground_state": {"method": "r²SCAN", "program": "dft", "energy_above_hull_meV_per_atom": 9, "magnetic_order": "none"}, "notes_on_the_results": {"notes": ["In 10²¹ V/m², Vzz comes out as +0.06 (asymmetry 0.00) at Zr2. That isn't given as a value, since it changes much with the k-points.", "By Löwdin's projections, Cu's d orbitals hold 9.81 electrons, and dxy + dx²−y² − (dxz + dyz)/2 − dz² is +0.01, with z along the axis of Vzz. These counts move charge from anions to cations, so they compare only between sites with like neighbours, and to about 0.03 electron. A positive imbalance makes Vzz more positive, but uneven p orbitals, which aren't counted, often outweigh it.", "At Zr1, Zn1, Zn2, Zn3, Zn4 and Zn5, a coarser mesh of k-points may change the gradient by up to a quarter, or by 0.04 × 10²¹ V/m² where it is small."]}, "run_times": {"this_property": ["r²SCAN single point with electric field gradients, 2 runs (19 atoms): 42 s (400 k-points) and 64 s (864 k-points) on 16 vCPUs (Intel Xeon).", "r²SCAN single point (19 atoms, 400 k-points): 53 s on 16 vCPUs (Intel Xeon).", "Together these used 42 vCPU-minutes."]}}